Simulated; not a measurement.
{"material": "amorphous Si₆₉Ge₃₁ oxide", "nominal_atomic_percent": {"Ge": 10.33, "O": 66.67, "Si": 23.0}, "how_its_cells_were_made": "The learned potential PET-MAD-S 1.6 cooled 6 melts of about 100 atoms (starting temperature 4000 to 4500 K) at 88 to 99 K/ps, with its pressure corrected to DFT's, to 45% of their starting temperature, and then to 300 K in a few ps. VASP, in r²SCAN+rVV10 without spin, then relaxed each glass's atoms and volume at 0 K. Springs kept the hot anions from pairing. So fast a quench leaves more disorder than a real glass has, and the composition may really crystallise or unmix.", "cells": 6, "density": {"method": "The volume that VASP's r²SCAN+rVV10 gave after the learned potential's quench.", "known_error": "It was 4% from the measured density (root mean square) in 45 oxide glasses and dense films.", "g_per_cm3": 2.7}, "thermal_conductivity": {"method": "Calculated by the harmonic theory of Allen and Feldman, in r²SCAN+rVV10 without spin, by our plane-wave PAW DFT code. That relaxed each cell's atoms again at its volume, to 0.003 eV/Å, and found its force constants by perturbation theory, at 500 eV and Γ. They were interpolated to 4×4×4 wavevectors, with the long-ranged forces of the Born charges. A mode's diffusivity sums its couplings to the others by the heat flux, and we gave that sum's delta function a Gaussian's standard deviation of 1.4 to 1.5 meV, which is four spacings of the lower half of the modes. The modes have Bose–Einstein statistics, and the structure is frozen at every temperature. Anharmonicity, the long free paths of sound waves, any electrons' heat and a film's interfaces are left out.", "known_error": "It usually reads low, and it failed its check on films. For about 55 bulk oxide glasses at room temperature, it gave a median 0.8 of the measured value, and 0.65 to 1.1 for eight in ten. About a quarter of those were measured as diffusivities, which we multiplied by our own heat capacities. For 19 oxide and nitride films the median was 0.8 too, but that range was 0.5 to 1.6, and it predicted the changes between one laboratory's films no better than assuming none. In–Zn and In–Ga–Zn oxides read 0.45 to 0.75, and no oxide of Hf or Zr could be checked. Other temperatures are nearly unchecked, and the cold values can be much lower still, as Si₃N₄'s was at 100 K.", "numerical_tests": "In tests on three to fourteen oxide cells each, other k-points, a higher cutoff or HSE06 moved the value at 300 K by under 2%. Twice the atoms moved Al₂O₃'s by 2%, and SiO₂'s by −1 ± 8%. VASP's force constants, with our own sum, agreed within 3% in two cells.", "at_300_k_w_per_m_k": 0.747, "its_standard_error_over_the_cells": 0.02, "by_cell_at_300_k_w_per_m_k": {"1": 0.713, "2": 0.806, "3": 0.725, "4": 0.69, "5": 0.786, "6": 0.761}, "thermal_diffusivity_at_300_k_mm2_per_s": 0.44, "by_temperature_w_per_m_k": {"100 K": 0.422, "150 K": 0.556, "200 K": 0.642, "250 K": 0.702, "300 K": 0.747, "400 K": 0.809, "500 K": 0.848, "600 K": 0.874}}, "minimum_thermal_conductivity": {"method": "Cahill and Pohl's formula, for comparison, with the speeds of sound from Voigt's averages of VASP's r²SCAN+rVV10 elastic constants. For those a learned potential proposed how the ions follow a strain.", "known_error": "For about 75 oxides and nitrides, the value at 300 K was a median 1.0 times the measured one, and 0.7 to 1.6 for eight in ten. Such cells' Young's moduli average about a fifth under the measured ones, so the speeds are probably a tenth low.", "longitudinal_and_transverse_speeds_km_per_s": [4.97, 3.02], "at_300_k_w_per_m_k": 0.9, "at_high_temperature_w_per_m_k": 0.99}, "thermodynamics": {"method": "Our harmonic sums over the same r²SCAN+rVV10 modes of our DFT code, at constant volume.", "known_error": "They weren't checked against measurements. They leave out anharmonicity, expansion, the glass transition and the configurational entropy.", "heat_capacity_j_per_g_k": {"100 K": 0.241, "150 K": 0.367, "200 K": 0.471, "250 K": 0.557, "300 K": 0.629, "400 K": 0.738, "500 K": 0.811, "600 K": 0.861}, "vibrational_entropy_at_300_k_j_per_k_and_mole_of_atoms": 15.6, "zero_point_energy_mev_per_atom": 97.2}, "vibrations": {"method": "Our sums over the same harmonic r²SCAN+rVV10 modes and Allen–Feldman diffusivities of our DFT code, with the cells pooled. A participation ratio is 1 where all atoms share a mode's energy equally.", "known_error": "They weren't checked against measurements. In four cells of various glasses, VASP's wavenumbers agreed within about 5 cm⁻¹ (root mean square). So small a cell describes the lowest band poorly, and overstates a localised mode's participation ratio.", "columns": ["per cent of the modes", "their mean diffusivity in mm²/s", "per cent of the conductivity at 300 K", "their mean participation ratio at Γ", "per cent of the infrared intensity at Γ, by the Born charges of every cell"], "by_wavenumber_per_cm": {"0 to 100": [7.5, 0.847, 23.1, 0.44, 0.1], "100 to 200": [12.5, 0.712, 31.2, 0.47, 0.5], "200 to 300": [13.7, 0.478, 21.3, 0.45, 2.6], "300 to 400": [12.7, 0.295, 10.9, 0.43, 4.7], "400 to 500": [9.8, 0.227, 5.6, 0.38, 7.9], "500 to 600": [5.9, 0.178, 2.2, 0.29, 3.1], "600 to 700": [6.6, 0.161, 1.8, 0.24, 3.6], "700 to 800": [6.3, 0.155, 1.3, 0.22, 5.3], "800 to 900": [5.4, 0.088, 0.5, 0.13, 8.4], "900 to 1000": [5.3, 0.101, 0.4, 0.1, 22.4], "1000 to 1100": [7.5, 0.186, 0.8, 0.18, 29.0], "1100 to 1200": [5.6, 0.254, 0.7, 0.16, 11.1], "1200 to 1300": [1.2, 0.13, 0.1, 0.06, 1.3]}}, "dielectric_response": {"method": "Perturbation theory in r²SCAN+rVV10 by our DFT code, on a shifted 2×2×2 mesh, with the ions' part from the harmonic modes at Γ. One soft mode can dominate that part in a cell, so these are medians over every cell.", "known_error": "These weren't themselves checked against measurements. In 356 oxide cells both constants were a median 2% above those of a method in VASP, whose static constant erred by about 25% against measured oxides. That one was 1.6 to 1.8 times too high for five of nine films with much La or Zr, and only 0.4 to 0.6 of the four highest measured constants, those of Nb₂O₅, SrTa₂O₆, LaLuO₃ and a bismuth borate.", "electronic_dielectric_constant": 2.29, "static_dielectric_constant": 4.32, "mean_born_charges_e": {"Ge": 3.17, "O": -1.61, "Si": 3.24}}, "run_times": ["r²SCAN+rVV10 relaxation, perturbation theory with a field and Allen–Feldman sums in our DFT code, 6 runs (99 to 102 atoms): 492 to 535 s each on 16 vCPUs (AMD EPYC)."]}